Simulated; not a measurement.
{"formula": "Li3Ta7O19", "space_group": "P6_3/m", "property": "relaxed structure and formation energy", "method": {"name": "r²SCAN", "program": "dft", "known_error": "On oxides and halides in our tests, it missed measured formation enthalpies by 0.07 eV per atom and volumes by 1% on average. Its competing phases and elements may have used any of our builds. Put on one zero, their energies agreed within 0.13 meV per atom in nine of ten, but about one magnetic run in fifty ended in another state."}, "notes": ["A learned potential took the relaxation's first steps, and DFT finished it. No distortion of lower symmetry was looked for, except any that an order of spins or orbitals brings, so the crystal may be unstable against one.", "The values with spin–orbit coupling rest on a further run, with no atom moved. All the others leave it out.", "The hull is built from a list of measured and predicted phases of these elements, in the same method. Most of those were relaxed by a learned potential and then loosely by DFT, which in a few left the potential's cell as it was.", "In our tests the cohesive energies of 22 transition metals missed by 0.4 eV per atom on average, and a compound carries its elements' errors in proportion.", "A label such as Ta1 counts that element's sites, in the structure's order.", "The formation energy is relative to bcc Li, bcc Ta and O₂ molecules.", "Our list of phases has no other structure of this formula, so none was compared.", "The relaxed crystal is itself among the listed phases, one from the Materials Project.", "In a wide-gap oxide of Ti, V, Nb, Ta, Mo or W, the gap in r²SCAN is typically 0 to 15% below the measured edge of absorption, by our tests."], "caution": "Some of these results are doubtful; see the notes after them.", "values": {"formation_energy_eV_per_atom": -2.958, "energy_above_hull_meV_per_atom": 66, "cohesive_energy_eV_per_atom": 6.9, "band_gap_eV": 3.41, "gap_is_direct": false, "least_direct_gap_eV": 3.54, "density_g_per_cm3": 7.86, "volume_Å3_per_atom": 11.59, "magnetic_order": "none", "formation_energy_with_spin_orbit_eV_per_atom": -2.954, "band_gap_with_spin_orbit_eV": 3.32, "least_direct_gap_with_spin_orbit_eV": 3.51, "dimensions_of_bonding": 3, "is_polar": false, "nearest_neighbours_Å": {"Li–O": 1.87, "Ta–O": 1.91}, "neighbours": {"Li": "4 O (2 at 1.87 and 2 at 2.64 Å, the nearest two 180° apart) [LiO₄, flat, with angles of 73, 107 and 180°; 4 more O at 3.11 to 3.20 Å]", "Ta1": "6 O at 1.99 Å [TaO₆ octahedron]", "Ta2": "7 O (6 at 1.91 to 2.03 and 1 at 2.46 Å) [TaO₇ pentagonal bipyramid]", "O1 and O2": "3 Ta at 2.01 Å", "O3": "2 Ta at 1.91 Å (166° apart)", "O4": "2 Li at 1.87 and 2.64 Å and 2 Ta at 1.99 and 2.03 Å", "O5": "3 Ta (1 at 2.00, 1 at 2.01 and 1 at 2.46 Å, the nearest two 156° apart)"}, "shortest_distances_of_other_pairs_Å": {"Li–Li": 3.12, "Li–Ta": 3.12, "Ta–Ta": 3.45}, "lowest_mixture_of_other_formulas": [{"formula": "LiTa3O8", "space_group": "C2/c", "share_of_atoms": 0.828, "formation_energy_eV_per_atom": -3.04, "structure_is_from": "the Materials Project"}, {"formula": "LiTaO3", "space_group": "R3c", "share_of_atoms": 0.172, "formation_energy_eV_per_atom": -2.946, "structure_is_from": "the Materials Project"}], "energy_above_that_mixture_meV_per_atom": 66}, "structure": {"cell": {"a": 6.243, "c": 19.921}, "sites": [["Li", "6g", 0.5, 0, 0], ["Ta", "2b", 0, 0, 0], ["Ta", "12i", 0.0289, 0.3341, 0.155], ["O", "4e", 0, 0, 0.1639], ["O", "4f", "1/3", "2/3", 0.1407], ["O", "6h", 0.0708, 0.3627, 0.25], ["O", "12i", 0.0558, 0.2903, 0.0547], ["O", "12i", 0.088, 0.4217, 0.6496]], "relaxed_in": "r²SCAN", "before_relaxation": {"source": "a calculated one from the Materials Project", "space_group": "P6_3/m", "cell": {"a": 6.301, "c": 20.169}, "sites": [["Li", "6g", 0.5, 0, 0], ["Ta", "2b", 0, 0, 0], ["Ta", "12i", 0.0293, 0.3344, 0.1549], ["O", "4e", 0, 0, 0.1638], ["O", "4f", "1/3", "2/3", 0.1379], ["O", "6h", 0.0693, 0.3639, 0.25], ["O", "12i", 0.0404, 0.2835, 0.0549], ["O", "12i", 0.0859, 0.4202, 0.6503]]}}, "notes_on_the_results": {"notes": ["In a separate calculation of its elastic constants at 0 K, a strain lowered the structure's energy, so it came out mechanically unstable. These values are for it undistorted.", "Through its 4 O, Li shares edges with 2 Ta, and corners with 4 Li (Li–O–Li 86°) and 4 Ta. Through its 6 O, Ta1 shares edges with 6 Li, and corners with 6 Ta (Ta–O–Ta 132°). Through its 7 O, Ta2 shares edges with 4 Ta, and corners with 2 Li and 4 Ta.", "No moments survive from a start with parallel spins.", "The band gap is indirect, from Γ to M. The least direct gap lies at M."]}, "run_times": {"relaxation_and_ground_state": ["The learned potential PET-MAD, first guess at the structure, which DFT may not use (58 atoms): 15 s on 4 vCPUs (AMD EPYC).", "r²SCAN single point, 3 runs (58 atoms): from 12 s (16 k-points) to 47 s (32 k-points, spin-polarised) on 4 vCPUs, summing to 89 s.", "r²SCAN relaxation (58 atoms, 32 k-points, 5 steps): 4 s on one H100 GPU.", "r²SCAN single point with band energies, 3 runs (58 atoms, 32 k-points): from 23 s (bands at 25 k-points) to 29 s (bands at 50 k-points) on 16 vCPUs (AMD EPYC), summing to 78 s.", "r²SCAN+SOC single point with band energies (58 atoms, 16 k-points, bands at 10 k-points): 32 s on 16 vCPUs (AMD EPYC).", "Together these used 36 vCPU-minutes and 4 s of an H100."]}}